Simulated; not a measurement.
{"formula": "BaYTe2F", "space_group": "P4/mmm", "property": "Bader charges", "method": {"name": "r²SCAN+rVV10, with Bader's analysis of the density", "program": "our DFT code", "known_error": "In our tests on over 100 crystals, our DFT code's and VASP's mean charges of an element differed by 0.01 e in the median, and by about 0.3 e at most, in perchlorates, where our DFT code's match a calculation with all the electrons."}, "notes": ["A Bader charge is not an oxidation state: in a salt it's usually smaller, and in an alloy it also counts how the atoms share the space.", "Our own script averages the atoms' charges, and gives any maximum of the density on a bond between two like atoms of a non-metal or metalloid to those atoms.", "The values leave out spin–orbit coupling.", "The remaining notes are on the crystal's structure and ground state.", "Without spin–orbit coupling, a narrow gap in r²SCAN+rVV10 of a compound of Sb, Te, Hg or Tl can be too wide as well as too narrow."], "structure": {"cell": {"a": 6, "c": 4.368}, "sites": [["Ba", "1a", 0, 0, 0], ["Y", "1d", 0.5, 0.5, 0.5], ["Te", "2e", 0, 0.5, 0.5], ["F", "1c", 0.5, 0.5, 0]], "relaxed_in": "r²SCAN+rVV10", "starting_structure": "a calculated one from the Alexandria database"}, "values": {"mean_charges_e": {"Ba": 1.46, "Y": 2.05, "Te": -1.33, "F": -0.85}, "mean_basin_volumes_Å3": {"Ba": 30.3, "Y": 14.6, "Te": 47.9, "F": 16.6}}, "ground_state": {"method": "r²SCAN+rVV10", "program": "our DFT code", "energy_above_hull_meV_per_atom": 82, "magnetic_order": "none"}, "run_times": {"this_property": ["Our DFT code, r²SCAN+rVV10 single point with Bader charges (5 atoms, 250 k-points): 9 s on 4 vCPUs (AMD EPYC)."]}}